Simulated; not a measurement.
{"material": "HfGe₂ on 3C-SiC(001)", "family": "contacts to silicon carbide", "design": {"semiconductor": "3C-SiC", "face": "(001)", "contact": "HfGe2"}, "name": "HfGe₂ on 3C-SiC(001)", "semiconductor": "3C-SiC", "semiconductor_face": "(001)", "contact": "HfGe2", "contact_structure": "C49", "contact_space_group": "Cmcm", "spin": "none, so any magnetic order is left out", "terminating_element": null, "segregated_element": null, "method": "Periodic cells of alternating semiconductor and contact, each with two interfaces and its own orientation of the contact, which takes the strain. The learned potential PET-MAD chose each cell's endings and arrangement. Our DFT code then relaxed all but the semiconductor's middle in r²SCAN (PAW, 480 eV). A barrier joins r²SCAN's Fermi level to the bulk's HSE06 band edges through the electrostatic potential in that middle, with spin–orbit coupling in the valence edge. It and the interface energy are means of the cell's two interfaces. The interface energy is against the bulk semiconductor and the strained contact, whose strain energy is the learned potential's, at the chemical potentials given, which are in the middle of any range that is left free, and against the pure element for any added atoms. That with no reservoir has each cell at the potentials that favour it least, of those that the two crystals allow. A relaxation has settled once its forces are under 0.12 eV/Å and the next step promises under 0.03 eV, or once they are under 0.35 eV/Å and two steps have gained under 0.03 eV.", "check_against_measurements": {"summary": "This method failed its comparison with measurements on such contacts. Against 8 published barriers of cleanly laid or reacted contacts on bare 6H-SiC, it was 0.39 eV off (root mean square), and 0.18 eV too high on average. Seven more, on oxygen-covered 3C-SiC, were 0.71 eV too low. Over all 15, the difference between two contacts was 0.51 eV off, which is worse than the 0.41 eV of predicting none, and had the right sign in only 12 of 23 pairs that differ by 0.2 eV or more. Most compounds, and interface energies, are unchecked. The calculated gaps are 0.11 to 0.14 eV under the measured ones in Hara's thesis (Kyoto University). So these values are this method's, and aren't known to be a real contact's.", "properties": {}}, "notes": ["with one cell, the barrier is that of the arrangement found, and another search could give a different one", "every interface is clean and at 0 K; the search lets the outer 3 to 4 Å of each crystal mix, which for a reactive metal can take up most or all of the contact, as that may be only 11 Å thick", "the search is short and can miss the lowest arrangement, and the barriers have no image lowering or band bending", "the k-mesh is shifted to leave out the zone's centre, so states at a band's very edge aren't sampled; a negative barrier means that the Fermi level lies in the band, and its size is rough", "VASP supplied the band edges' small steps from the k-mesh to the true extrema, and the spin–orbit shift"], "electron_barrier_eV": 0.44, "hole_barrier_eV": 1.78, "hse06_band_gap_eV": 2.22, "interface_energy_J_per_m2": 1.94, "interface_energy_with_no_reservoir_J_per_m2": 2.7, "values_are": "means over the cells", "cells_without_a_result": 0, "barrier_standard_error_eV": 0.27, "barrier_standard_error_is": "from the 0.27 eV by which such a contact's cells usually scatter", "chemical_potentials_against_the_elements_eV": {"Si": -0.36, "C": -0.36, "Hf": -0.72, "Ge": -0.36}, "cells": [{"contact_face": "(010)", "contact_strains_percent": [3.9, 2.8], "area_angstrom2": 75.8, "formula": "C72Ge50Hf31Si80", "electron_barrier_eV": 0.44, "hole_barrier_eV": 1.78, "interface_energy_J_per_m2": 1.94, "rough_electron_barriers_at_the_semiconductors_upper_and_lower_faces_from_the_field_in_its_middle_eV": [0.57, 0.32], "k_mesh": [4, 4, 1], "largest_force_eV_per_angstrom": 0.071, "relaxation_settled": true, "thickest_mixed_layer_angstrom": 0.0, "contact_atoms": 81, "contact_atoms_over_3.6_angstrom_from_the_semiconductors": 61, "structure_from_the_learned_potential": {"lattice_angstrom": [[6.157, 6.157, 0.0], [-6.157, 6.157, 0.0], [4.935, 0.898, 41.821]], "species": ["Hf", "Hf", "Hf", "Hf", "Hf", "Ge", "Ge", "Ge", "Ge", "Ge", "Ge", "Ge", "Ge", "Ge", "Ge", "Hf", "Hf", "Hf", "Hf", "Hf", "Hf", "Si", "Si", "Si", "Si", "Si", "Si", "Si", "Si", "C", "C", "C", "C", "C", "C", "C", "C", "Si", "Si", "Si", "Si", "Si", "Si", "Si", "Si", "C", "C", "C", "C", "C", "C", "C", "C", "Si", "Si", "Si", "Si", "Si", "Si", "Si", "Si", "C", "C", "C", "C", "C", "C", "C", "C", "Si", "Si", "Si", "Si", "Si", "Si", "Si", "Si", "C", "C", "C", "C", "C", "C", "C", "C", "Si", "Si", "Si", "Si", "Si", "Si", "Si", "Si", "C", "C", "C", "C", "C", "C", "C", "C", "Si", "Si", "Si", "Si", "Si", "Si", "Si", "Si", "C", "C", "C", "C", "C", "C", "C", "C", "Si", "Si", "Si", "Si", "Si", "Si", "Si", "Si", "C", "C", "C", "C", "C", "C", "C", "C", "Si", "Si", "Si", "Si", "Si", "Si", "Si", "Si", "C", "C", "C", "C", "C", "C", "C", "C", "Si", "Si", "Si", "Si", "Si", "Si", "Si", "Si", "C", "C", "C", "C", "C", "C", "C", "C", "Si", "Si", "Si", "Si", "Si", "Si", "Si", "Si", "Ge", "Hf", "Hf", "Hf", "Hf", "Hf", "Ge", "Ge", "Ge", "Ge", "Ge", "Ge", "Ge", "Ge", "Ge", "Hf", "Hf", "Hf", "Hf", "Hf", "Ge", "Ge", "Ge", "Ge", "Ge", "Ge", "Ge", "Ge", "Ge", "Ge", "Hf", "Hf", "Hf", "Hf", "Hf", "Ge", "Ge", "Ge", "Ge", "Ge", "Ge", "Ge", "Ge", "Ge", "Ge", "Hf", "Hf", "Hf", "Hf", "Hf", "Ge", "Ge", "Ge", "Ge", "Ge", "Ge", "Ge", "Ge", "Ge", "Ge"], "cartesian_positions_angstrom": [[-1.216, 8.655, -15.792], [1.207, 3.706, -15.79], [0.002, 12.334, -15.765], [-2.44, 4.876, -15.73], [2.433, 7.474, -15.731], [-3.711, 7.299, -15.113], [3.712, 5.064, -15.098], [-0.005, 6.174, -15.021], [-1.278, 2.461, -14.894], [1.266, 9.878, -14.901], [-3.081, 9.26, -13.637], [-4.295, 5.557, -12.991], [4.284, 6.814, -12.924], [-0.635, 4.334, -12.983], [0.628, 8.027, -12.964], [1.846, 5.53, -12.959], [-1.855, 6.833, -12.969], [0.624, 1.834, -12.928], [-0.629, 10.531, -12.923], [3.072, 9.272, -12.52], [-3.081, 9.249, -11.049], [-1.328, 1.609, -10.396], [1.344, 10.71, -10.405], [-1.128, 7.576, -10.369], [1.113, 4.745, -10.371], [-1.324, 4.624, -10.342], [1.306, 7.694, -10.34], [1.147, 1.484, -10.331], [-1.145, 10.843, -10.327], [1.542, 3.101, -9.305], [-1.544, 9.227, -9.304], [4.642, 6.204, -9.292], [-4.64, 6.12, -9.298], [-1.529, 3.095, -9.24], [1.526, 9.225, -9.24], [1.516, 6.18, -9.215], [-1.521, 6.141, -9.216], [3.084, 6.164, -8.218], [-3.087, 6.157, -8.217], [3.077, 9.238, -8.185], [6.16, 6.161, -8.159], [-0.01, 9.23, -8.16], [0.01, 3.094, -8.16], [3.078, 3.084, -8.152], [-0.002, 6.161, -8.112], [-3.09, 7.694, -7.104], [3.088, 4.629, -7.103], [3.081, 7.693, -7.1], [-3.084, 4.626, -7.101], [-0.013, 10.776, -7.082], [0.012, 1.546, -7.083], [-0.013, 7.708, -7.056], [0.011, 4.614, -7.056], [-4.616, 4.62, -5.996], [4.615, 7.699, -5.996], [1.546, 7.7, -5.99], [-1.548, 4.618, -5.991], [4.616, 4.621, -5.986], [-4.617, 7.697, -5.987], [1.549, 4.62, -5.984], [-1.551, 7.698, -5.984], [-1.542, 3.079, -4.904], [-1.544, 6.158, -4.902], [-4.618, 6.158, -4.904], [1.545, 3.079, -4.902], [1.543, 6.158, -4.902], [1.542, 9.239, -4.904], [-1.546, 9.237, -4.902], [4.617, 6.16, -4.904], [0.0, 0.0, -3.81], [0.0, 3.079, -3.81], [-3.079, 3.079, -3.81], [-3.079, 6.157, -3.81], [3.079, 3.079, -3.81], [3.079, 6.157, -3.81], [0.0, 6.157, -3.81], [0.0, 9.236, -3.81], [0.0, 1.539, -2.721], [0.0, 4.618, -2.721], [-3.079, 4.618, -2.721], [-3.079, 7.696, -2.721], [3.079, 4.618, -2.721], [3.079, 7.696, -2.721], [0.0, 7.696, -2.721], [0.0, 10.775, -2.721], [1.539, 10.775, -1.633], [1.539, 1.539, -1.633], [4.618, 7.696, -1.633], [-1.539, 4.618, -1.633], [-1.539, 7.696, -1.633], [4.618, 4.618, -1.633], [1.539, 4.618, -1.633], [1.539, 7.696, -1.633], [-4.618, 6.157, -0.544], [1.539, 3.079, -0.544], [-1.539, 3.079, -0.544], [-1.539, 6.157, -0.544], [-1.539, 9.236, -0.544], [4.618, 6.157, -0.544], [1.539, 6.157, -0.544], [1.539, 9.236, -0.544], [-3.079, 3.079, 0.544], [-3.079, 6.157, 0.544], [0.0, 0.0, 0.544], [0.0, 3.079, 0.544], [0.0, 6.157, 0.544], [0.0, 9.236, 0.544], [3.079, 3.079, 0.544], [3.079, 6.157, 0.544], [-3.079, 4.618, 1.633], [-3.079, 7.696, 1.633], [0.0, 1.539, 1.633], [0.0, 4.618, 1.633], [0.0, 7.696, 1.633], [0.0, 10.775, 1.633], [3.079, 4.618, 1.633], [3.079, 7.696, 1.633], [4.618, 7.696, 2.721], [-1.539, 4.618, 2.721], [-4.618, 4.618, 2.721], [1.539, 1.539, 2.721], [1.539, 4.618, 2.721], [1.539, 7.696, 2.721], [-1.539, 7.696, 2.721], [4.618, 4.618, 2.721], [-1.539, 3.079, 3.81], [-1.539, 6.157, 3.81], [-4.618, 6.157, 3.81], [1.539, 3.079, 3.81], [1.539, 6.157, 3.81], [1.539, 9.236, 3.81], [-1.539, 9.236, 3.81], [4.618, 6.157, 3.81], [0.004, -0.008, 4.904], [0.004, 3.063, 4.895], [-3.081, 3.076, 4.897], [-3.081, 6.15, 4.902], [3.082, 3.081, 4.902], [3.081, 6.156, 4.897], [-0.003, 6.169, 4.894], [-0.003, 9.24, 4.904], [-0.0, 4.616, 5.952], [3.08, 7.694, 5.985], [-3.079, 7.694, 5.989], [3.095, 4.625, 5.998], [-3.095, 4.606, 5.998], [0.018, 1.519, 6.003], [-0.018, 7.712, 6.002], [-0.0, 10.773, 6.008], [-1.526, 4.598, 7.036], [1.526, 4.631, 7.036], [1.538, 7.717, 7.07], [4.621, 7.669, 7.071], [-1.569, 7.713, 7.1], [-4.587, 7.673, 7.102], [-1.524, 10.784, 7.118], [1.524, 10.759, 7.117], [1.524, 6.176, 8.108], [-1.524, 3.053, 8.11], [-1.533, 6.13, 8.116], [1.534, 3.099, 8.115], [1.506, 9.208, 8.221], [4.651, 6.178, 8.222], [-1.572, 9.244, 8.233], [-4.585, 6.139, 8.234], [0.01, 2.917, 9.179], [-0.009, 6.312, 9.179], [-3.044, 3.272, 9.208], [3.044, 5.954, 9.208], [-2.999, 5.786, 9.261], [3.001, 3.444, 9.263], [-0.047, 9.158, 9.386], [0.049, 0.07, 9.39], [0.004, 4.613, 10.975], [1.03, 2.144, 11.594], [-1.028, 7.078, 11.599], [0.004, 10.766, 11.708], [-2.428, 3.567, 11.769], [2.44, 5.656, 11.772], [-2.485, 9.406, 11.827], [-3.667, 5.972, 11.829], [4.786, 7.076, 12.004], [1.38, 8.297, 12.006], [0.607, 6.365, 13.736], [-0.598, 2.86, 13.737], [-3.071, 7.69, 13.766], [1.819, 10.181, 13.838], [4.35, 5.197, 13.841], [-5.583, 6.518, 14.54], [-1.893, 5.268, 14.538], [-0.561, 8.863, 14.542], [1.906, 3.953, 14.54], [3.085, 7.69, 14.559], [-2.454, 3.387, 16.639], [-1.216, 7.069, 16.643], [1.235, 2.155, 16.642], [0.01, 10.77, 16.638], [2.474, 5.837, 16.639], [0.008, 4.614, 16.637], [1.244, 8.301, 16.671], [-2.441, 9.533, 16.666], [-3.699, 5.85, 16.664], [4.93, 7.082, 16.67], [-0.61, 2.777, 18.797], [0.622, 6.448, 18.797], [-3.072, 7.688, 18.8], [1.853, 10.157, 18.796], [4.32, 5.224, 18.795], [-1.842, 5.226, 19.435], [-0.603, 8.915, 19.435], [1.858, 3.991, 19.423], [-5.539, 6.458, 19.434], [3.087, 7.691, 19.432], [-2.461, 3.382, 21.171], [-1.226, 7.073, 21.169], [1.231, 2.15, 21.161], [0.006, 10.764, 21.17], [2.471, 5.841, 21.157], [-3.692, 5.853, 21.812], [-2.466, 9.533, 21.796], [0.012, 4.614, 21.797], [4.929, 7.073, 21.808], [1.237, 8.294, 21.813], [1.857, 10.155, 23.932], [-3.074, 7.698, 23.94], [-0.595, 2.766, 23.93], [4.308, 5.227, 23.93], [0.631, 6.452, 23.94], [-1.83, 5.232, 23.95], [-0.618, 8.923, 23.95], [1.855, 3.997, 23.956], [-5.537, 6.468, 23.959], [3.09, 7.684, 23.959]]}, "structure_relaxed_in_r2scan": {"lattice_angstrom": [[6.157, 6.157, 0.0], [-6.157, 6.157, 0.0], [4.943, 0.859, 41.901]], "species": ["Hf", "Hf", "Hf", "Hf", "Hf", "Ge", "Ge", "Ge", "Ge", "Ge", "Ge", "Ge", "Ge", "Ge", "Ge", "Hf", "Hf", "Hf", "Hf", "Hf", "Hf", "Si", "Si", "Si", "Si", "Si", "Si", "Si", "Si", "C", "C", "C", "C", "C", "C", "C", "C", "Si", "Si", "Si", "Si", "Si", "Si", "Si", "Si", "C", "C", "C", "C", "C", "C", "C", "C", "Si", "Si", "Si", "Si", "Si", "Si", "Si", "Si", "C", "C", "C", "C", "C", "C", "C", "C", "Si", "Si", "Si", "Si", "Si", "Si", "Si", "Si", "C", "C", "C", "C", "C", "C", "C", "C", "Si", "Si", "Si", "Si", "Si", "Si", "Si", "Si", "C", "C", "C", "C", "C", "C", "C", "C", "Si", "Si", "Si", "Si", "Si", "Si", "Si", "Si", "C", "C", "C", "C", "C", "C", "C", "C", "Si", "Si", "Si", "Si", "Si", "Si", "Si", "Si", "C", "C", "C", "C", "C", "C", "C", "C", "Si", "Si", "Si", "Si", "Si", "Si", "Si", "Si", "C", "C", "C", "C", "C", "C", "C", "C", "Si", "Si", "Si", "Si", "Si", "Si", "Si", "Si", "C", "C", "C", "C", "C", "C", "C", "C", "Si", "Si", "Si", "Si", "Si", "Si", "Si", "Si", "Ge", "Hf", "Hf", "Hf", "Hf", "Hf", "Ge", "Ge", "Ge", "Ge", "Ge", "Ge", "Ge", "Ge", "Ge", "Hf", "Hf", "Hf", "Hf", "Hf", "Ge", "Ge", "Ge", "Ge", "Ge", "Ge", "Ge", "Ge", "Ge", "Ge", "Hf", "Hf", "Hf", "Hf", "Hf", "Ge", "Ge", "Ge", "Ge", "Ge", "Ge", "Ge", "Ge", "Ge", "Ge", "Hf", "Hf", "Hf", "Hf", "Hf", "Ge", "Ge", "Ge", "Ge", "Ge", "Ge", "Ge", "Ge", "Ge", "Ge"], "cartesian_positions_angstrom": [[-1.196, 8.707, -15.844], [1.173, 3.734, -15.841], [-0.015, 12.375, -15.804], [-2.433, 4.914, -15.828], [2.413, 7.524, -15.829], [-3.713, 7.336, -15.169], [3.682, 5.104, -15.156], [-0.009, 6.218, -15.104], [-1.287, 2.512, -14.986], [1.266, 9.932, -15.002], [-3.096, 9.304, -13.657], [-4.294, 5.621, -12.946], [4.267, 6.829, -12.884], [-0.644, 4.369, -13.004], [0.63, 8.08, -13.074], [1.833, 5.553, -12.963], [-1.849, 6.906, -12.999], [0.57, 1.85, -12.915], [-0.602, 10.579, -12.918], [3.066, 9.321, -12.488], [-3.078, 9.258, -11.055], [-1.307, 1.615, -10.388], [1.34, 10.702, -10.404], [-1.115, 7.576, -10.382], [1.099, 4.756, -10.381], [-1.331, 4.597, -10.324], [1.308, 7.705, -10.334], [1.146, 1.494, -10.334], [-1.134, 10.841, -10.332], [1.536, 3.102, -9.303], [-1.538, 9.231, -9.306], [4.64, 6.199, -9.298], [-4.636, 6.126, -9.307], [-1.527, 3.079, -9.208], [1.526, 9.23, -9.219], [1.51, 6.179, -9.213], [-1.514, 6.141, -9.222], [3.08, 6.162, -8.218], [-3.081, 6.157, -8.224], [3.077, 9.236, -8.177], [6.161, 6.16, -8.161], [-0.007, 9.233, -8.15], [0.008, 3.085, -8.144], [3.078, 3.084, -8.16], [-0.002, 6.158, -8.106], [-3.089, 7.693, -7.105], [3.091, 4.626, -7.103], [3.079, 7.691, -7.096], [-3.082, 4.629, -7.097], [-0.011, 10.778, -7.076], [0.015, 1.54, -7.073], [-0.015, 7.708, -7.051], [0.013, 4.612, -7.048], [-4.613, 4.62, -5.995], [4.612, 7.695, -5.995], [1.546, 7.696, -5.988], [-1.548, 4.617, -5.99], [4.615, 4.621, -5.987], [-4.613, 7.696, -5.987], [1.552, 4.619, -5.984], [-1.551, 7.697, -5.985], [-1.542, 3.077, -4.903], [-1.544, 6.158, -4.901], [-4.616, 6.158, -4.902], [1.546, 3.079, -4.9], [1.543, 6.157, -4.899], [1.542, 9.238, -4.903], [-1.546, 9.237, -4.9], [4.617, 6.159, -4.902], [0.0, 0.0, -3.81], [0.0, 3.079, -3.81], [-3.079, 3.079, -3.81], [-3.079, 6.157, -3.81], [3.079, 3.079, -3.81], [3.079, 6.157, -3.81], [0.0, 6.157, -3.81], [0.0, 9.236, -3.81], [0.0, 1.539, -2.721], [0.0, 4.618, -2.721], [-3.079, 4.618, -2.721], [-3.079, 7.696, -2.721], [3.079, 4.618, -2.721], [3.079, 7.696, -2.721], [0.0, 7.696, -2.721], [0.0, 10.775, -2.721], [1.539, 10.775, -1.633], [1.539, 1.539, -1.633], [4.618, 7.696, -1.633], [-1.539, 4.618, -1.633], [-1.539, 7.696, -1.633], [4.618, 4.618, -1.633], [1.539, 4.618, -1.633], [1.539, 7.696, -1.633], [-4.618, 6.157, -0.544], [1.539, 3.079, -0.544], [-1.539, 3.079, -0.544], [-1.539, 6.157, -0.544], [-1.539, 9.236, -0.544], [4.618, 6.157, -0.544], [1.539, 6.157, -0.544], [1.539, 9.236, -0.544], [-3.079, 3.079, 0.544], [-3.079, 6.157, 0.544], [0.0, 0.0, 0.544], [0.0, 3.079, 0.544], [0.0, 6.157, 0.544], [0.0, 9.236, 0.544], [3.079, 3.079, 0.544], [3.079, 6.157, 0.544], [-3.079, 4.618, 1.633], [-3.079, 7.696, 1.633], [0.0, 1.539, 1.633], [0.0, 4.618, 1.633], [0.0, 7.696, 1.633], [0.0, 10.775, 1.633], [3.079, 4.618, 1.633], [3.079, 7.696, 1.633], [4.618, 7.696, 2.721], [-1.539, 4.618, 2.721], [-4.618, 4.618, 2.721], [1.539, 1.539, 2.721], [1.539, 4.618, 2.721], [1.539, 7.696, 2.721], [-1.539, 7.696, 2.721], [4.618, 4.618, 2.721], [-1.539, 3.079, 3.81], [-1.539, 6.157, 3.81], [-4.618, 6.157, 3.81], [1.539, 3.079, 3.81], [1.539, 6.157, 3.81], [1.539, 9.236, 3.81], [-1.539, 9.236, 3.81], [4.618, 6.157, 3.81], [0.002, -0.006, 4.903], [0.004, 3.066, 4.894], [-3.08, 3.079, 4.896], [-3.08, 6.152, 4.903], [3.08, 3.084, 4.903], [3.08, 6.156, 4.896], [-0.004, 6.171, 4.894], [-0.002, 9.242, 4.903], [0.0, 4.618, 5.946], [3.079, 7.696, 5.974], [-3.078, 7.696, 5.983], [3.09, 4.628, 6.0], [-3.09, 4.608, 6.0], [0.012, 1.521, 5.999], [-0.012, 7.715, 5.999], [-0.0, 10.775, 6.004], [-1.516, 4.598, 7.04], [1.517, 4.638, 7.04], [1.546, 7.718, 7.066], [4.611, 7.675, 7.066], [-1.569, 7.714, 7.094], [-4.588, 7.68, 7.093], [-1.526, 10.782, 7.114], [1.526, 10.768, 7.113], [1.53, 6.182, 8.119], [-1.53, 3.054, 8.118], [-1.513, 6.135, 8.106], [1.514, 3.101, 8.106], [1.512, 9.216, 8.208], [4.646, 6.177, 8.208], [-1.578, 9.244, 8.229], [-4.579, 6.149, 8.227], [0.006, 2.854, 9.174], [-0.005, 6.382, 9.174], [-3.057, 3.28, 9.219], [3.057, 5.956, 9.219], [-2.983, 5.836, 9.259], [2.983, 3.4, 9.26], [-0.039, 9.162, 9.359], [0.04, 0.075, 9.358], [0.002, 4.616, 11.028], [1.073, 2.149, 11.553], [-1.069, 7.082, 11.554], [0.003, 10.774, 11.663], [-2.436, 3.562, 11.748], [2.441, 5.668, 11.747], [-2.492, 9.425, 11.772], [-3.66, 5.964, 11.77], [4.833, 7.09, 12.006], [1.328, 8.297, 12.009], [0.594, 6.366, 13.77], [-0.589, 2.864, 13.769], [-3.076, 7.693, 13.76], [1.81, 10.177, 13.853], [4.353, 5.211, 13.853], [-5.575, 6.524, 14.509], [-1.878, 5.252, 14.536], [-0.576, 8.863, 14.51], [1.884, 3.978, 14.535], [3.082, 7.693, 14.541], [-2.463, 3.38, 16.639], [-1.234, 7.072, 16.631], [1.241, 2.157, 16.63], [0.004, 10.772, 16.622], [2.47, 5.848, 16.638], [0.002, 4.615, 16.633], [1.239, 8.3, 16.646], [-2.456, 9.528, 16.645], [-3.693, 5.859, 16.645], [4.924, 7.087, 16.646], [-0.607, 2.771, 18.771], [0.618, 6.458, 18.772], [-3.076, 7.693, 18.78], [1.845, 10.155, 18.77], [4.317, 5.23, 18.769], [-1.85, 5.228, 19.392], [-0.608, 8.924, 19.394], [1.855, 4.001, 19.39], [-5.54, 6.46, 19.392], [3.083, 7.694, 19.388], [-2.463, 3.384, 21.197], [-1.229, 7.075, 21.199], [1.235, 2.149, 21.196], [0.005, 10.77, 21.206], [2.47, 5.852, 21.191], [-3.693, 5.845, 21.845], [-2.462, 9.539, 21.815], [0.009, 4.618, 21.809], [4.933, 7.08, 21.833], [1.233, 8.308, 21.846], [1.848, 10.154, 23.979], [-3.082, 7.704, 23.972], [-0.588, 2.78, 23.946], [4.298, 5.222, 23.946], [0.626, 6.449, 23.971], [-1.822, 5.231, 23.97], [-0.636, 8.925, 23.972], [1.853, 4.003, 23.956], [-5.544, 6.459, 23.972], [3.092, 7.699, 23.971]]}}], "notes_on_the_results": {"notes": ["the search could add or remove atoms at the chemical potentials given, as if from a reservoir, and the interface energy includes what that gained; had the two crystals been their only source, with pure elements left over, the same cells would give 2.70 J/m², or less if those elements reacted in turn"]}, "run_times": ["structure search with the learned potential PET-MAD (233 atoms): 1,393 s on 16 vCPUs (AMD EPYC).", "r²SCAN relaxation in our DFT code (233 atoms): 542 s on 16 vCPUs (Intel Xeon).", "r²SCAN single point in our DFT code (233 atoms): 1,242 s on 60 vCPUs (AMD EPYC)."]}